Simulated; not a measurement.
{"formula": "Cs3IO5", "space_group": "Cmcm", "property": "point defect", "of": {"defect": "O vacancy", "site": ["O", "8g", 0.1921, 0.7481, 0.25]}, "method": {"name": "HSE06 supercell at one k-point, with the atoms held where r²SCAN left them after a search in PBEsol, and corrected for its size", "program": "VASP 6.6.1, with our DFT code for the band gap and the permittivities, and pydefect 0.10.1 for the correction", "known_error": "Seven anion vacancies' levels were 0.5 eV from measured ones on average."}, "notes": ["VASP then ran HSE06 on three of the defect's structures and on the perfect cell, with the atoms held. Those are the states that were stable in r²SCAN or might become so, and the hybrid hasn't tested any other charge. The valence-band top is the perfect cell's highest level, moved by r²SCAN's step from its k-point to the true top, and the gap of 4.0 eV is HSE06's by our DFT code. These values leave out spin–orbit coupling, which hardly changes the ground state's gap.", "The remaining notes are on the crystal's structure and ground state.", "The gap in r²SCAN is typically 20 to 30% too narrow, by our tests."], "caution": "Some of these results are doubtful; see the notes after them.", "structure": {"cell": {"a": 9.696, "b": 8.817, "c": 9.321}, "sites": [["Cs", "4c", 0, 0.2008, 0.25], ["Cs", "8e", 0.2711, 0, 0], ["I", "4c", 0, 0.7415, 0.25], ["O", "4c", 0, 0.5339, 0.25], ["O", "8f", 0, 0.1685, 0.5722], ["O", "8g", 0.1921, 0.7481, 0.25]], "relaxed_in": "r²SCAN", "starting_structure": "a calculated one from the Materials Cloud three-dimensional crystals database, as copied in the data set Massive Atomic Diversity"}, "values": {"host_band_gap_eV": 3.98, "stable_charges": [2, 1, 0], "further_charges_may_be_stable": true, "transition_levels": [{"charges": "+2/+1", "above_valence_band_eV": 0.54, "below_conduction_band_eV": 3.44}, {"charges": "+1/0", "above_valence_band_eV": 1.54, "below_conduction_band_eV": 2.44}]}, "ground_state": {"method": "r²SCAN", "program": "our DFT code", "energy_above_hull_meV_per_atom": 0, "magnetic_order": "none"}, "notes_on_the_results": {"notes": ["Charges from +2 to 0 were calculated, in a supercell of 54 atoms whose images lie 9.7 Å apart. There, at one mean-value k-point, away from Γ, VASP relaxed seven defect structures with PBEsol, and then, with r²SCAN, the best at each charge that the defect held. A relaxation stops, often at its first step in the second functional, once it is predicted to gain under 4 meV more in the first or 8 meV in the second, and that gain is counted. One that runs out of steps may have up to 50 meV left. The size correction (after Kumagai and Oba) uses a static permittivity of 7.9 to 9.3 by axis. Of two sites it is on the one that is lowest at a charge of +2, by 0.17 eV in PBEsol. Its other charges were started only there, and on another site its levels may differ.", "As the Fermi level rises through the gap, the defect's charge goes from +2 to +1, then 0. (+2/+1) lies 0.54 eV above the valence-band top and 3.44 eV below the conduction-band bottom. (+1/0) lies 1.54 eV above the valence-band top and 2.44 eV below the conduction-band bottom. No negative state was found to be stable in the gap.", "Counting from the valence-band top, the study from r²SCAN's energies, in the same gap, has (+2/+1) at 0.45 eV; (+1/0) at 1.54 eV.", "At a charge of +2, its nearest I (at first 1.86 Å away) moves about 0.2 Å outwards. At a charge of +1, with one unpaired electron and 81% of the atoms' spin on two O, its nearest I (at first 1.86 Å away) moves about 0.1 Å outwards. At a charge of 0, its nearest I (at first 1.86 Å away) moves by under 0.05 Å on average.", "At a charge of 0, HSE06 leaves a force of 1.0 eV/Å, net of any in the perfect cell, on an atom, so that state might gain up to some tenths of an eV by relaxing.", "It didn't settle on every site, so a lower one may have been missed. No run was made at a negative charge, since the search stops where PBEsol shows no level of the defect's own for more electrons, so such a state isn't ruled out.", "In the study in r²SCAN, the last hole at a charge of +2 is bound hardly more deeply, if at all, than one that traps itself in the perfect crystal, which gains 0.91 eV with its self-interaction avoided. So it may belong or pass to the host, and that charge may not be stable. HSE06 often makes so wide a gap too narrow, by a few tenths of an eV or, in the widest, by over 2 eV, so levels may lie further from one edge or both than is given, and one just inside the true gap may be missed."]}, "run_times": {"this_property": ["Our DFT code, r²SCAN single point (18 atoms, 32 k-points): 17 s on 4 vCPUs (AMD EPYC).", "Our DFT code, HSE06 single point (18 atoms, 32 k-points): 71 s on 16 vCPUs (AMD EPYC).", "Our DFT code, r²SCAN single point with band energies (18 atoms, 64 k-points, bands at 4 k-points): 28 s on 4 vCPUs (AMD EPYC).", "Our DFT code, r²SCAN DFPT Γ-point phonons, permittivity and Born charges with their ground state (18 atoms, 36 k-points, further k-points of its own for the field's response): 55 s on 16 vCPUs (Intel Xeon).", "pydefect, finite-size charge corrections, 9 runs: 2 to 3 s each on 4 vCPUs (AMD EPYC), summing to 21 s.", "Its runs, timed or not, include those on the perfect crystal, and the semilocal search for the defect's structures."]}}